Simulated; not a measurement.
{"series": "A molecule parts over two of the surface's atoms (the proton's relay: none; the surface: hydroxylated tetragonal SrTiO₃(001), SrO-ended, with 3.3 OH that bridge two Sr and 3.3 lattice OH per nm²; the atoms to which its halves are drawn: Sr and O)", "what_changes": "the etchant", "about": "These values are gathered from the members' own records, and the series may have further members that aren't given here. A pair of members is compared in the methods that have both. The methods disagree on it if two put it in opposite orders, each by more than any stated margin, and it's otherwise too close to tell if one is within that margin. Signs are counted likewise. A percentage is null where the mean size is within the margin. Agreement between methods doesn't show that they're right.", "quantities": [{"quantity": "the largest rise on the whole way from the reactants to the products, any desorption included, in eV", "methods_and_checks": ["Plane-wave PAW DFT on slabs in the DFT code, with no zero-point terms. A learned potential proposed the structures, r²SCAN+rVV10 converged them, and any other method is a single point on those. This sort of step hasn't been checked against measurements. Where 17 saddles from the same search were set against experiments, mostly for small molecules on silicon and metals, r²SCAN+rVV10's energy from the gas was off by 0.38 eV on average (70% of their mean size), and too low in 16. RPBE has no dispersion term, so can put a state that dispersion binds, as it does a large adsorbed molecule, far too high. The methods' agreement is therefore also counted without it."], "members": [{"member": "HBr", "note": "No saddle was found. Its own record lists a doubt.", "r²SCAN+rVV10": 0.0}, {"member": "HCl", "note": "No saddle was found. Its own record lists a doubt.", "r²SCAN+rVV10": 0.0}, {"member": "HF", "note": "No saddle was found. Its own record lists a doubt.", "r²SCAN+rVV10": 0.0}]}, {"quantity": "the reaction energy, in eV", "methods_and_checks": ["Plane-wave PAW DFT on slabs in the DFT code, with no zero-point terms. A learned potential proposed the structures, r²SCAN+rVV10 converged them, and any other method is a single point on those. This sort of step hasn't been checked against measurements. Where 17 saddles from the same search were set against experiments, mostly for small molecules on silicon and metals, r²SCAN+rVV10's energy from the gas was off by 0.38 eV on average (70% of their mean size), and too low in 16. RPBE has no dispersion term, so can put a state that dispersion binds, as it does a large adsorbed molecule, far too high. The methods' agreement is therefore also counted without it."], "members": [{"member": "HBr", "note": "Its own record lists a doubt. Its path ends as Br (on 2 Sr) + H (on 1 O). It's to the lowest product found, which is at another bond or site than the path. The path's own is -2.28 eV in r²SCAN+rVV10.", "r²SCAN+rVV10": -2.34, "HSE06-D3(BJ)": -2.44, "rev-vdW-DF2": -2.05, "RPBE": -1.57, "ωB97M-V": -2.31}, {"member": "HCl", "note": "Its own record lists a doubt. Its path ends as Cl (on 2 Sr) + H (on 1 OH), with the surface's Sr104–O116 parted. It's to the lowest product found, which is at another bond or site than the path. The path's own is -1.73 eV in r²SCAN+rVV10.", "r²SCAN+rVV10": -2.18, "HSE06-D3(BJ)": -2.22, "rev-vdW-DF2": -1.92, "RPBE": -1.45, "ωB97M-V": -2.15}, {"member": "HF", "note": "Its own record lists a doubt. Its path ends as F (on 2 Sr) + H (on 1 OH). It's to the lowest product found, which is at another bond or site than the path. The path's own is -1.42 eV in r²SCAN+rVV10.", "r²SCAN+rVV10": -1.93, "HSE06-D3(BJ)": -1.82, "rev-vdW-DF2": -1.74, "RPBE": -1.36, "ωB97M-V": -1.84}], "agreement": {"margin": 0.03, "all methods but RPBE": {"on_each_member's_sign": {"agree": 3, "disagree": 0}, "on_each_pair's_order": {"agree": 3, "disagree": 0}}, "all methods": {"on_each_member's_sign": {"agree": 3, "disagree": 0}, "on_each_pair's_order": {"agree": 3, "disagree": 0}}, "HSE06-D3(BJ) against r²SCAN+rVV10": {"on_each_member's_sign": {"agree": 3, "disagree": 0}, "on_each_pair's_order": {"agree": 3, "disagree": 0}, "mean_difference": -0.01, "mean_absolute_difference_as_percent_of_the_mean_size": 3.9, "mean_absolute_difference_in_changes_between_members_as_percent_of_their_mean_size": 51.2}, "rev-vdW-DF2 against r²SCAN+rVV10": {"on_each_member's_sign": {"agree": 3, "disagree": 0}, "on_each_pair's_order": {"agree": 3, "disagree": 0}, "mean_difference": 0.247, "mean_absolute_difference_as_percent_of_the_mean_size": 11.5, "mean_absolute_difference_in_changes_between_members_as_percent_of_their_mean_size": 24.4}, "ωB97M-V against r²SCAN+rVV10": {"on_each_member's_sign": {"agree": 3, "disagree": 0}, "on_each_pair's_order": {"agree": 3, "disagree": 0}, "mean_difference": 0.05, "mean_absolute_difference_as_percent_of_the_mean_size": 2.3, "mean_absolute_difference_in_changes_between_members_as_percent_of_their_mean_size": 14.6}, "RPBE against r²SCAN+rVV10": {"on_each_member's_sign": {"agree": 3, "disagree": 0}, "on_each_pair's_order": {"agree": 3, "disagree": 0}, "mean_difference": 0.69, "mean_absolute_difference_as_percent_of_the_mean_size": 32.1, "mean_absolute_difference_in_changes_between_members_as_percent_of_their_mean_size": 48.8}}}]}